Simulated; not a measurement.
{"formula": "YIn2Sn", "space_group": "I-4m2", "property": "Bader charges", "method": {"name": "r²SCAN, with Bader's analysis of the density", "program": "our DFT code", "known_error": "In our tests on over 100 crystals, our DFT code's and VASP's mean charges of an element differed by 0.01 e in the median, and by about 0.3 e at most, in perchlorates, where our DFT code's match a calculation with all the electrons."}, "notes": ["Sites are numbered by element in the order of the structure's list, and are given only where an element's atoms differ by 0.05 e or more.", "A Bader charge is not an oxidation state: in a salt it's usually smaller, and in an alloy it also counts how the atoms share the space.", "Our own script averages the atoms' charges, and gives any maximum of the density on a bond between two like atoms of a non-metal or metalloid to those atoms.", "Electrons between the atoms, as in an electride, count as an atom's unless the density has a maximum there.", "The values leave out spin–orbit coupling.", "The remaining notes are on the crystal's structure and ground state.", "r²SCAN puts grey tin, the reference for Sn, about 0.1 eV per atom too far below white tin, the metal (against the real difference in Mehl et al., arXiv:2010.07168). So a metal's formation energy can be about 0.1 eV too high for each Sn atom, as our fit to measured intermetallics also finds, with a wide scatter. That changes its energy above the hull only where elemental Sn is a competing phase."], "caution": "The crystal's structure or ground state is in some doubt; see the notes after the results.", "values": {"mean_charges_e": {"Y": 1.47, "In": -0.38, "Sn": -0.7}, "charges_of_unlike_sites_e": {"In1": -0.42, "In2": -0.35}, "mean_basin_volumes_Å3": {"Y": 17.3, "In": 26.5, "Sn": 29.9}}, "structure": {"cell": {"a": 4.465, "c": 10.04}, "sites": [["Y", "2a", 0, 0, 0], ["In", "2b", 0, 0, 0.5], ["In", "2c", 0, 0.5, 0.25], ["Sn", "2d", 0, 0.5, 0.75]], "relaxed_in": "r²SCAN", "starting_structure": "a calculated one from the Alexandria database"}, "ground_state": {"method": "r²SCAN", "program": "our DFT code", "energy_above_hull_meV_per_atom": 38, "magnetic_order": "none"}, "notes_on_the_results": {"notes": ["The remaining notes are on the crystal's structure and ground state.", "Another structure of this formula, one from Alexandria in space group P4/mmm, lies 25 meV per atom below the crystal."]}, "run_times": {"this_property": ["Our DFT code, r²SCAN single point with Bader charges (4 atoms, 2,025 k-points): 29 s on 4 vCPUs (Intel Xeon)."]}}